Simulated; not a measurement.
{"material": "amorphous SiO₂/largely crystalline HfO₂ with an oxide layer of 50% Mg and 50% Sr", "family": "dipole layers between amorphous silica and largely crystalline hafnia", "design": {"dopant": "Mg", "codopant": "Sr", "share": 50}, "added_cations_1e14_per_cm2": {"Mg": 3.63, "Sr": 3.63}, "method": "Learned potentials made this structure. NEP89 quenched the two films, and PET-MAD relaxed them, and then, with every mass set to 25 u, melted the middle of the stack at 5000 K, held it at 3200 K for 4.5 ps, cooled it to 1400 K in 9 ps and then to 100 K, and relaxed it. r²SCAN at 500 eV (PAW, Γ point, dipole correction) then relaxed it for up to 12 steps, towards 0.12 eV/Å. Atoms tagged 0 stayed where the potentials put them, and those tagged 2 moved as one body. The undoped stacks' and crystalline oxides' values were calculated beforehand in the DFT code, with the same PAW files. A threshold shift is the vacuum step of a blank, which is the same stack with a layer of HfO₂, less this stack's.", "check_against_measurements": "This method missed its check: for six elements, differences between mean shifts were 0.32 V off, where 0.25 was allowed and predicting no change gives 0.44. That supports a large change's direction, and not its size. The other quantities are unchecked. Measured with Sr alone, in other stacks: the most negative of five caps of unknown dose (Kirsch et al., Applied Physics Letters, 2008), whose shifts were 0.25 to 0.6 V in size (Sivasubramani et al., VLSI Symposium 2007).", "limits": "There is no silicon channel, gate metal or fixed charge, and the layer was put at the interface by hand. The potentials have no explicit long-range electrostatics. PET-MAD's energies favour large dipoles more than r²SCAN's do, so it probably exaggerates differences between layers. The slab's free faces can set its gap. The melt's height is fixed by an assumed volume for each oxide, which the added thickness mostly repeats.", "note": "This is one small glass. Its step scatters from glass to glass by 0.6 to 1.2 V, depending on the layer, so only the mean of many is a prediction. A state's shares are as the DFT code divides it among the atoms, and another division would give other shares.", "zero_of_the_shifts": "The blank only adds HfO₂ to HfO₂, which should shift nothing, yet its vacuum step lies 0.26 ± 0.05 V from that of the stack with no layer, for an unknown cause. So the zero of these shifts is unsure by about that much, and those from the blank were mostly more negative than the measured ones.", "threshold_shift_of_all_cells_V": {"mean": -0.717, "standard_error": 0.08, "cells": 128, "mean_from_the_stack_with_no_layer": -0.452}, "r2SCAN": {"vacuum_step_hafnia_less_silica_eV": 0.488, "slab_gap_eV": 3.1, "highest_filled_state_shares": {"O": 0.94, "Si": 0.0, "Hf": 0.04, "Mg": 0.01, "Sr": 0.01}, "lowest_empty_state_shares": {"O": 0.65, "Si": 0.22, "Hf": 0.0, "Mg": 0.1, "Sr": 0.03}, "threshold_shift_V": -1.035, "largest_force_left_eV_per_angstrom": 0.046, "dopants": {"Mg": {"effective_coordination_number": 3.7, "oxygen_bond_angstrom": 1.989, "share_of_its_oxygens_on_Si": 0.64, "share_of_its_oxygens_on_Hf": 0.36}, "Sr": {"effective_coordination_number": 5.32, "oxygen_bond_angstrom": 2.525, "share_of_its_oxygens_on_Si": 0.3, "share_of_its_oxygens_on_Hf": 0.7}}, "Si_O_Si_bridges": 44, "oxygens_on_one_Si": 8, "O_O_bonds": 0}, "structure_from_the_learned_potentials": {"cell_angstrom": [10.5, 10.5, 29.0], "elements": "O O Si Si O O O O O Si O O O Si Si Si O O Si O Si O O Si O Si O Si O O O O O O O Si Si O Si O Si Si Si O O O Si Si O Si O O O O Si O O Si O O O O O O Si O O O O O Si O Hf O O O O Hf Hf Hf O O O O O Hf O Hf O Hf O O O O Hf Hf O O Hf O O O Hf Hf Hf O O O O Hf O O Hf O O Hf Hf O O O O O O O O Hf O Hf O O O O Hf O O O Hf Hf O Hf O O Hf O Mg Mg Sr Sr O O O Sr O Mg O O O Sr Mg O", "tags": "0101110001010011111010110011101101100000001000010100000110111011010100112212122211112121211122221212111212221122211211221221111211121221222112121111111111111111", "positions_angstrom": [[4.548, 9.423, 6.478], [9.933, 3.562, 9.495], [1.286, 8.733, 9.088], [0.387, 2.329, 10.063], [1.51, 3.233, 11.16], [3.586, 1.612, 10.997], [8.358, 1.677, 8.649], [8.595, 7.397, 7.942], [8.01, 4.345, 7.754], [4.571, 7.131, 10.278], [7.079, 8.586, 5.989], [10.078, 1.39, 11.012], [4.397, 6.359, 8.865], [4.321, 5.8, 7.369], [6.511, 8.43, 11.924], [2.618, 0.466, 14.156], [9.256, 8.558, 10.508], [4.061, 3.701, 12.453], [1.26, 7.038, 13.672], [0.946, 1.65, 8.631], [9.33, 7.3, 9.412], [2.76, 8.645, 8.4], [5.955, 1.273, 9.896], [5.114, 4.505, 11.461], [8.089, 6.135, 5.763], [7.242, 4.876, 6.409], [7.144, 9.859, 11.968], [4.585, 2.145, 9.847], [3.972, 0.371, 15.01], [6.336, 0.711, 5.507], [5.992, 7.901, 10.429], [3.478, 8.175, 10.908], [6.229, 2.314, 7.546], [4.45, 5.949, 11.376], [2.802, 7.508, 13.461], [0.662, 1.818, 7.02], [0.393, 9.435, 6.413], [3.767, 2.085, 8.48], [6.037, 2.273, 5.948], [2.039, 2.406, 6.444], [8.977, 3.139, 8.218], [6.831, 1.205, 8.547], [2.866, 2.624, 12.034], [0.237, 0.528, 6.114], [6.647, 10.227, 7.926], [4.456, 2.57, 5.808], [3.451, 2.866, 7.063], [0.066, 8.68, 11.571], [1.895, 8.942, 5.971], [3.551, 8.576, 12.497], [9.952, 2.892, 6.935], [6.951, 3.549, 5.437], [3.434, 4.455, 7.345], [9.718, 8.455, 5.82], [8.378, 7.651, 6.355], [5.009, 3.689, 10.07], [1.255, 5.417, 13.925], [3.227, 8.516, 6.826], [10.041, 9.598, 12.759], [2.84, 9.971, 12.836], [2.399, 1.96, 13.399], [3.613, 6.975, 6.498], [6.695, 4.705, 11.766], [7.443, 7.163, 12.442], [6.135, 9.835, 6.428], [8.65, 6.083, 10.278], [0.512, 7.299, 9.264], [0.591, 7.195, 12.113], [0.296, 9.447, 8.026], [5.799, 5.492, 6.803], [7.982, 5.756, 11.782], [1.186, 9.369, 10.574], [1.553, 0.077, 22.033], [5.387, 8.831, 21.554], [7.375, 7.044, 16.091], [0.184, 0.08, 23.506], [1.064, 7.078, 19.788], [9.39, 1.826, 23.134], [1.552, 7.077, 22.032], [9.39, 8.825, 23.136], [3.444, 3.754, 16.152], [1.208, 3.575, 19.796], [4.089, 0.092, 19.815], [3.949, 9.055, 17.714], [5.433, 7.08, 23.512], [7.52, 6.989, 18.012], [8.244, 0.076, 23.562], [4.82, 5.375, 19.501], [2.664, 1.827, 21.75], [0.43, 5.304, 18.711], [0.929, 4.078, 17.083], [8.056, 3.651, 16.062], [0.185, 7.079, 23.507], [8.244, 3.577, 23.561], [4.137, 8.825, 23.137], [6.801, 7.077, 22.038], [6.681, 3.416, 19.896], [0.137, 5.332, 21.549], [2.772, 0.084, 18.306], [7.912, 1.827, 21.75], [6.159, 5.265, 18.008], [9.419, 0.162, 19.338], [7.68, 3.701, 17.978], [1.552, 3.577, 22.033], [5.245, 8.894, 19.433], [8.244, 7.076, 23.563], [5.433, 0.078, 23.511], [7.913, 5.328, 21.749], [1.427, 1.605, 17.871], [5.396, 1.781, 19.423], [7.915, 8.826, 21.75], [5.433, 3.578, 23.512], [4.136, 5.326, 23.138], [1.383, 9.09, 17.895], [4.048, 1.628, 17.771], [4.137, 1.825, 23.139], [7.967, 10.393, 17.966], [8.967, 8.355, 18.435], [0.138, 8.831, 21.55], [5.386, 5.331, 21.555], [3.369, 6.856, 16.156], [0.184, 3.578, 23.505], [2.992, 3.578, 23.561], [6.508, 7.151, 19.874], [6.756, 1.704, 17.784], [0.174, 1.792, 19.481], [4.125, 3.447, 19.516], [6.802, 0.076, 22.039], [6.52, 8.936, 17.791], [0.84, 6.52, 17.209], [8.949, 10.499, 16.25], [2.992, 0.076, 23.561], [2.612, 7.355, 17.864], [0.137, 1.832, 21.548], [2.666, 8.827, 21.746], [1.404, 0.072, 19.952], [9.389, 5.326, 23.135], [6.801, 3.577, 22.038], [5.386, 1.832, 21.554], [2.734, 3.314, 17.915], [2.881, 5.329, 18.488], [2.991, 7.076, 23.56], [0.097, 8.889, 19.412], [2.664, 5.327, 21.748], [0.441, 4.878, 12.152], [8.803, 0.133, 11.609], [5.22, 2.296, 15.704], [5.16, 8.341, 15.611], [9.117, 5.087, 12.692], [8.906, 5.431, 18.349], [9.331, 2.678, 18.393], [10.23, 2.161, 16.034], [5.146, 8.467, 12.911], [10.225, 9.584, 14.871], [3.987, 7.258, 19.507], [1.238, 0.299, 14.961], [0.304, 7.749, 14.707], [9.174, 5.782, 15.244], [2.201, 5.269, 15.833], [6.646, 0.051, 19.88]]}, "structure_after_r2SCAN": {"cell_angstrom": [10.5, 10.5, 29.0], "elements": "O O Si Si O O O O O Si O O O Si Si Si O O Si O Si O O Si O Si O Si O O O O O O O Si Si O Si O Si Si Si O O O Si Si O Si O O O O Si O O Si O O O O O O Si O O O O O Si O Hf O O O O Hf Hf Hf O O O O O Hf O Hf O Hf O O O O Hf Hf O O Hf O O O Hf Hf Hf O O O O Hf O O Hf O O Hf Hf O O O O O O O O Hf O Hf O O O O Hf O O O Hf Hf O Hf O O Hf O Mg Mg Sr Sr O O O Sr O Mg O O O Sr Mg O", "tags": "0101110001010011111010110011101101100000001000010100000110111011010100112212122211112121211122221212111212221122211211221221111211121221222112121111111111111111", "positions_angstrom": [[4.548, 9.423, 6.478], [9.939, 3.56, 9.485], [1.286, 8.733, 9.088], [0.407, 2.334, 10.063], [1.536, 3.246, 11.083], [3.603, 1.637, 10.988], [8.358, 1.677, 8.649], [8.595, 7.397, 7.942], [8.01, 4.345, 7.754], [4.626, 7.142, 10.249], [7.079, 8.586, 5.989], [10.111, 1.408, 11.032], [4.397, 6.359, 8.865], [4.321, 5.8, 7.369], [6.565, 8.454, 11.816], [2.694, 0.408, 14.009], [9.271, 8.521, 10.506], [4.057, 3.725, 12.414], [1.411, 6.912, 13.551], [0.946, 1.65, 8.631], [9.332, 7.284, 9.408], [2.76, 8.645, 8.4], [5.952, 1.281, 9.886], [5.146, 4.51, 11.454], [8.089, 6.135, 5.763], [7.242, 4.876, 6.409], [7.198, 9.885, 11.868], [4.594, 2.165, 9.843], [4.088, 0.295, 14.76], [6.336, 0.711, 5.507], [6.041, 7.93, 10.322], [3.509, 8.168, 10.821], [6.229, 2.314, 7.546], [4.547, 5.98, 11.366], [2.897, 7.525, 13.366], [0.662, 1.818, 7.02], [0.393, 9.435, 6.413], [3.767, 2.085, 8.48], [6.037, 2.273, 5.948], [2.039, 2.406, 6.444], [8.977, 3.139, 8.218], [6.831, 1.205, 8.547], [2.866, 2.645, 12.014], [0.237, 0.528, 6.114], [6.647, 10.227, 7.926], [4.456, 2.57, 5.808], [3.451, 2.866, 7.063], [0.109, 8.61, 11.545], [1.895, 8.942, 5.971], [3.605, 8.606, 12.396], [9.952, 2.892, 6.935], [6.951, 3.549, 5.437], [3.434, 4.455, 7.345], [9.718, 8.455, 5.82], [8.378, 7.651, 6.355], [5.038, 3.707, 10.05], [1.455, 5.281, 13.657], [3.227, 8.516, 6.826], [10.087, 9.5, 12.746], [2.862, 9.992, 12.632], [2.355, 1.936, 13.335], [3.613, 6.975, 6.498], [6.73, 4.67, 11.776], [7.449, 7.167, 12.354], [6.135, 9.835, 6.428], [8.646, 6.051, 10.233], [0.512, 7.299, 9.264], [0.699, 7.128, 12.0], [0.296, 9.447, 8.026], [5.799, 5.492, 6.803], [8.003, 5.743, 11.761], [1.182, 9.376, 10.555], [1.79, -0.296, 21.718], [5.625, 8.458, 21.238], [7.594, 6.662, 15.816], [0.422, -0.292, 23.19], [1.28, 6.716, 19.454], [9.628, 1.453, 22.818], [1.79, 6.704, 21.716], [9.628, 8.452, 22.82], [3.733, 3.422, 15.861], [1.485, 3.208, 19.483], [4.31, -0.276, 19.485], [4.157, 8.682, 17.378], [5.67, 6.707, 23.197], [7.732, 6.642, 17.74], [8.482, -0.297, 23.246], [5.031, 5.022, 19.21], [2.902, 1.454, 21.434], [0.677, 4.924, 18.429], [1.175, 3.728, 16.738], [8.223, 3.275, 15.806], [0.423, 6.707, 23.191], [8.482, 3.204, 23.245], [4.375, 8.452, 22.822], [7.039, 6.704, 21.723], [6.91, 3.06, 19.596], [0.375, 4.96, 21.233], [2.997, -0.272, 17.965], [8.15, 1.454, 21.434], [6.382, 4.916, 17.729], [9.67, -0.167, 19.012], [7.904, 3.369, 17.737], [1.79, 3.204, 21.717], [5.437, 8.522, 19.135], [8.482, 6.703, 23.247], [5.671, -0.294, 23.195], [8.151, 4.955, 21.434], [1.658, 1.259, 17.56], [5.61, 1.423, 19.125], [8.153, 8.453, 21.434], [5.671, 3.206, 23.197], [4.374, 4.953, 22.823], [1.586, 8.737, 17.559], [4.294, 1.274, 17.471], [4.375, 1.453, 22.824], [8.147, 10.019, 17.744], [9.169, 8.028, 18.148], [0.376, 8.458, 21.234], [5.624, 4.959, 21.239], [3.587, 6.468, 15.839], [0.422, 3.205, 23.189], [3.23, 3.205, 23.245], [6.717, 6.785, 19.574], [7.005, 1.361, 17.534], [0.428, 1.44, 19.18], [4.359, 3.093, 19.204], [7.04, -0.297, 21.723], [6.71, 8.557, 17.494], [1.048, 6.148, 16.904], [9.074, 10.236, 16.015], [3.23, -0.296, 23.245], [2.818, 6.991, 17.54], [0.375, 1.459, 21.232], [2.904, 8.454, 21.43], [1.649, -0.3, 19.626], [9.626, 4.954, 22.819], [7.039, 3.204, 21.723], [5.624, 1.459, 21.239], [2.982, 2.955, 17.594], [3.085, 4.97, 18.185], [3.229, 6.704, 23.244], [0.326, 8.539, 19.097], [2.902, 4.954, 21.432], [0.469, 4.93, 11.942], [8.898, 0.112, 11.653], [5.571, 2.021, 15.454], [5.433, 7.884, 15.355], [9.181, 5.087, 12.611], [9.147, 5.118, 17.995], [9.607, 2.456, 18.18], [10.384, 1.877, 15.806], [5.201, 8.497, 12.78], [10.366, 9.342, 14.81], [4.187, 6.901, 19.197], [1.356, 0.091, 14.82], [0.417, 7.528, 14.594], [9.524, 5.455, 15.214], [2.457, 4.885, 15.513], [6.871, -0.327, 19.57]]}, "run_times": ["melt and quench of 2 cells with the learned potential PET-MAD, 64 runs (160 atoms): 1,977 to 6,755 s each on 4 vCPUs (AMD EPYC, Intel Xeon).", "r²SCAN relaxation, 128 runs (160 atoms): 87 to 1,146 s each on 16 vCPUs (AMD EPYC, Intel Xeon).", "HSE06 single point, 4 runs (160 atoms): 406 to 487 s each on 16 vCPUs (AMD EPYC)."]}